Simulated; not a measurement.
{"formula": "Cs2MnBr4", "space_group": "Pnma", "property": "band gap and magnetic moments under pressure", "method": {"name": "r²SCAN+U+rVV10 (U = 1.7 eV on Mn), from cells of slightly less and more volume with the shape and atoms relaxed, at 0 K", "program": "dft", "known_error": "In our tests of r²SCAN on nine mostly stiff crystals without moments, the gap's dE/d ln V was on average 1.0 eV from the measured one and its dE/dP 7 meV per GPa, though a soft crystal's error per GPa can be many times that, and those tests say nothing of a magnet's slopes."}, "notes": ["The remaining notes are on the crystal's structure and ground state.", "A real form can lie above another if it is made at high pressure or temperature. DFT can also misrank two forms, as r²SCAN puts rutile above anatase, and hcp Co above bcc.", "In our tests on five chlorides and bromides, the gap in r²SCAN with a U was up to 1.5 eV too narrow.", "r²SCAN+U+rVV10 can choose the wrong magnetic order, or give one to a crystal that really has none."], "caution": "Some of these results are doubtful; see the notes after them.", "structure": {"cell": {"a": 10.223, "b": 7.71, "c": 13.523}, "sites": [["Cs", "4c", 0.0232, 0.25, 0.1684], ["Cs", "4c", 0.3709, 0.25, 0.9056], ["Mn", "4c", 0.2704, 0.25, 0.5775], ["Br", "4c", 0.0129, 0.25, 0.8984], ["Br", "4c", 0.1838, 0.25, 0.4045], ["Br", "8d", 0.1706, 0.5101, 0.6556]], "relaxed_in": "r²SCAN+U+rVV10 (U = 1.7 eV on Mn)", "starting_structure": "a measured one from the Crystallography Open Database"}, "values": {"gap_slope_with_pressure_meV_per_GPa": -1.7, "gap_slope_with_log_volume_eV": 0.02, "least_direct_gap_slope_with_log_volume_eV": 0.02, "log_moment_slope_with_log_volume": 0.01, "hydrostatic_bulk_modulus_GPa": 13.0}, "ground_state": {"method": "r²SCAN+U+rVV10", "program": "dft", "energy_above_hull_meV_per_atom": 23, "band_gap_eV": 4.14, "magnetic_order": "antiferromagnetic"}, "notes_on_the_results": {"notes": ["With 2% less and more volume (steps of 0.02 in ln V), and the shape and atoms relaxed, in the same magnetic order, the pressure changes by +0.28 and −0.24 GPa, which is a bulk modulus of 13.0 GPa. Each 1% of volume changes a by 0.21%, b by 0.32% and c by 0.47%.", "The r²SCAN+U+rVV10 gap changes by −1 meV when squeezed and by 0 meV when stretched, so dE/d ln V is 0.02 eV and dE/dP is −1.7 meV per GPa.", "The gap stays direct, so the least direct gap has nearly the same slope.", "The integral of the spin density's size, which is 0.72 μB per atom, changes by −0.01% when squeezed and by +0.01% when stretched, so d ln m/d ln V is 0.01.", "A slope of under 1 eV in the volume is within the method's error, so even its sign is unsure.", "The remaining notes are on the crystal's structure and ground state.", "Another structure of this formula, one built by analogy in space group I4/mmm, lies 12 meV per atom below the crystal."]}, "run_times": {"this_property": ["r²SCAN+U+rVV10 relaxation in a fixed cell, 8 runs (28 atoms, 54 k-points, spin-polarised): from 56 s (1 step) to 2.6 min (4 steps) on 16 vCPUs (AMD EPYC), summing to 14 min.", "r²SCAN+U+rVV10 single point with band energies, 3 runs (28 atoms, 54 k-points, bands at 20 k-points, spin-polarised): 65 to 90 s each on 16 vCPUs (AMD EPYC), summing to 3.7 min.", "Together these used 4.7 vCPU-hours."]}}